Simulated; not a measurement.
{"formula": "Na3FeH7", "space_group": "P4_2/mnm", "property": "electric field gradients and quadrupole couplings", "method": {"name": "r²SCAN", "program": "dft", "known_error": "In our tests on 74 crystals, 83 quadrupole couplings of various elements lay typically 10% from the measured ones, and within 25% four times in five, though small ones can be far off."}, "notes": ["The gradients are for atoms at rest. Vzz is the tensor's principal value of largest size. A coupling is the size of eQVzz/h, for the isotope's tabulated quadrupole moment Q (Stone, IAEA, INDC(NDS)-0833, 2021). A site's number counts its element's sites in the structure's order.", "Our tests had no ²H.", "The remaining notes are on the crystal's structure and ground state.", "The gap in r²SCAN is typically 20 to 30% too narrow, by our tests."], "caution": "The crystal's structure or ground state is in some doubt; see the notes after the results.", "structure": {"cell": {"a": 9.223, "c": 5.059}, "sites": [["Na", "4f", 0.1155, 0.1155, 0], ["Na", "8i", 0.2001, 0.4664, 0], ["Fe", "4g", 0.2013, 0.7987, 0], ["H", "4g", 0.3182, 0.6818, 0], ["H", "8i", 0.0722, 0.6803, 0], ["H", "8j", 0.259, 0.259, 0.2206], ["H", "8j", 0.3907, 0.3907, 0.3087]], "relaxed_in": "r²SCAN", "starting_structure": "a calculated one from the Open Quantum Materials Database"}, "values": {"sites": {"Na1": {"Vzz_1e21_V_per_m2": 0.97, "asymmetry": 0.41, "Vzz_axis": "along c", "isotope": "23Na", "quadrupole_coupling_size_MHz": 2.44, "highest_NQR_line_MHz": 1.25}, "Na2": {"Vzz_1e21_V_per_m2": 1.52, "asymmetry": 0.6, "Vzz_axis": "at right angles to c", "isotope": "23Na", "quadrupole_coupling_size_MHz": 3.82, "highest_NQR_line_MHz": 2.02}, "Fe": {"Vzz_1e21_V_per_m2": -6.97, "asymmetry": 0.23}, "H1": {"Vzz_1e21_V_per_m2": 1.2, "asymmetry": 0.19, "isotope": "2H", "quadrupole_coupling_size_MHz": 0.083, "highest_NQR_line_MHz": 0.066}, "H2": {"Vzz_1e21_V_per_m2": 0.85, "asymmetry": 0.1, "isotope": "2H", "quadrupole_coupling_size_MHz": 0.059, "highest_NQR_line_MHz": 0.046}, "H3": {"Vzz_1e21_V_per_m2": 1.37, "asymmetry": 0.0, "isotope": "2H", "quadrupole_coupling_size_MHz": 0.095, "highest_NQR_line_MHz": 0.071}, "H4": {"Vzz_1e21_V_per_m2": 1.09, "asymmetry": 0.02, "isotope": "2H", "quadrupole_coupling_size_MHz": 0.075, "highest_NQR_line_MHz": 0.057}}}, "ground_state": {"method": "r²SCAN", "program": "dft", "energy_above_hull_meV_per_atom": 0, "magnetic_order": "none"}, "notes_on_the_results": {"notes": ["The remaining notes are on the crystal's structure and ground state.", "Learned potentials relaxed some other structures of this formula and put them higher, and DFT didn't calculate them, so one may still be lower."]}, "run_times": {"this_property": ["r²SCAN single point with electric field gradients (44 atoms, 80 k-points): 5 s on 16 vCPUs (AMD EPYC)."]}}